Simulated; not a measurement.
{"formula": "C11H14N4O9Zn", "space_group": "P-1", "property": "Bader charges", "method": {"name": "r²SCAN+rVV10, with Bader's analysis of the density", "program": "our DFT code", "known_error": "In our tests on over 100 crystals, our DFT code's and VASP's mean charges of an element differed by 0.01 e in the median, and by about 0.3 e at most, in perchlorates, where our DFT code's match a calculation with all the electrons."}, "notes": ["Sites are numbered by element in the order of the structure's list, and are given only where an element's atoms differ by 0.05 e or more.", "A Bader charge is not an oxidation state: in a salt it's usually smaller, and in an alloy it also counts how the atoms share the space.", "Our own script averages the atoms' charges, and gives any maximum of the density on a bond between two like atoms of a non-metal or metalloid to those atoms.", "The remaining notes are on the crystal's structure and ground state.", "The gap in r²SCAN+rVV10 is typically 20 to 30% too narrow, by our tests."], "structure": {"cell": {"a": 7.525, "b": 9.688, "c": 11.354, "alpha": 84.47, "beta": 70.04, "gamma": 71.88}, "sites": [["Zn", "2i", 0.2336, 0.4838, 0.3525], ["C", "2i", 0.0044, 0.7573, 0.4001], ["C", "2i", 0.1112, 0.5365, 0.7118], ["C", "2i", 0.1407, 0.1062, 0.5345], ["C", "2i", 0.1613, 0.3745, 0.1407], ["C", "2i", 0.1832, 0.0851, 0.4072], ["C", "2i", 0.2325, 0.9979, 0.6034], ["C", "2i", 0.3161, 0.9548, 0.3496], ["C", "2i", 0.3628, 0.9245, 0.2155], ["C", "2i", 0.3704, 0.8701, 0.5456], ["C", "2i", 0.4101, 0.8486, 0.4185], ["C", "2i", 0.4845, 0.7607, 0.6163], ["O", "2i", 0.0076, 0.8029, 0.0672], ["O", "2i", 0.053, 0.6478, 0.4674], ["O", "2i", 0.0751, 0.7545, 0.2834], ["O", "2i", 0.2633, 0.0256, 0.1562], ["O", "2i", 0.272, 0.9481, 0.9361], ["O", "2i", 0.3893, 0.3516, 0.4465], ["O", "2i", 0.4551, 0.535, 0.2171], ["O", "2i", 0.4594, 0.7827, 0.7281], ["O", "2i", 0.4867, 0.8127, 0.1631], ["N", "2i", -0.0089, 0.6305, 0.893], ["N", "2i", 0.0882, 0.4337, 0.2565], ["N", "2i", 0.1655, 0.5744, 0.7984], ["N", "2i", 0.3515, 0.3344, 0.0707], ["H", "2i", 0.0095, 0.3174, 0.0318], ["H", "2i", 0.0264, 0.7795, 0.1493], ["H", "2i", 0.1125, 0.1695, 0.354], ["H", "2i", 0.114, 0.8451, 0.0186], ["H", "2i", 0.1817, 0.0419, 0.9211], ["H", "2i", 0.2151, 0.4859, 0.6242], ["H", "2i", 0.1972, 0.0152, 0.7026], ["H", "2i", 0.2968, 0.9908, 0.0691], ["H", "2i", 0.347, 0.8984, 0.8544], ["H", "2i", 0.4004, 0.2699, 0.9938], ["H", "2i", 0.4415, 0.6377, 0.2018], ["H", "2i", 0.4482, 0.3322, 0.1149], ["H", "2i", 0.4028, 0.5141, 0.7919], ["H", "2i", 0.5165, 0.7493, 0.3725]], "relaxed_in": "r²SCAN+rVV10", "starting_structure": "a measured one from the Crystallography Open Database"}, "values": {"mean_charges_e": {"Zn": 1.36, "C": 0.71, "O": -1.26, "N": -1.09, "H": 0.47}, "charges_of_unlike_sites_e": {"C1": 1.71, "C2": 1.1, "C3": 0.0, "C4": 1.7, "C5": -0.01, "C6": -0.02, "C7": 0.0, "C8": 1.66, "C9": 0.0, "C10": -0.02, "C11": 1.72, "O1": -1.27, "O2": -1.25, "O3": -1.28, "O4": -1.22, "O5": -1.28, "O6": -1.25, "O7": -1.27, "O8": -1.28, "O9": -1.27, "N1": -0.91, "N2": -1.32, "N3": -0.81, "N4": -1.31, "H1": 0.55, "H2": 0.65, "H3": 0.11, "H4": 0.63, "H5": 0.64, "H6": 0.16, "H7": 0.09, "H8": 0.65, "H9": 0.65, "H10": 0.51, "H11": 0.64, "H12": 0.48, "H13": 0.65, "H14": 0.11}, "mean_basin_volumes_Å3": {"Zn": 10.4, "C": 8.1, "O": 17.1, "N": 14.9, "H": 3.1}}, "ground_state": {"method": "r²SCAN+rVV10", "program": "our DFT code", "energy_above_hull_meV_per_atom": 144, "magnetic_order": "none"}, "notes_on_the_results": {"notes": ["The basins leave out 3% of the cell, where the density is under 0.001 electrons per bohr³.", "The remaining notes are on the crystal's structure and ground state.", "Its volume ends 7% smaller than in the measured structure from which it began. The calculation leaves out thermal and zero-point expansion."]}, "run_times": {"this_property": ["Our DFT code, r²SCAN+rVV10 single point with Bader charges (78 atoms, 60 k-points): 65 s on 16 vCPUs (AMD EPYC)."]}}